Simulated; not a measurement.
{"formula": "Ta2Ir2Au", "space_group": "P4/mbm", "property": "optical response and colour of a metal", "method": {"name": "r²SCAN", "program": "dft", "known_error": "In our tests on 21 metals, its reflectance near 633 nm missed the measured one by 4 percentage points in the median, but by 19 to 28 in copper, TiN and AuAl₂, and in an earlier test by 38 in VN."}, "notes": ["The spectrum is that of independent particles, without local fields or spin–orbit coupling. The free electrons' damping isn't calculated, but taken as 0.1 eV. The transitions between bands are smeared by 0.1 eV, and their lifetimes, which would smooth peaks and dips, are left out.", "A reflectance is a flat surface's at normal incidence, and the colour is that of its mirror reflection in daylight. They and ε are means over polarisations. The film is free-standing and has that mean ε, and the sunlight is AM1.5G. The sphere is far smaller than the wavelength, and a value for a range is a mean over photon energy.", "r²SCAN puts the filled d bands of Au too high, so any transitions from them begin too low, in a true metal by some tenths of an eV.", "The lowest plasmon is taken as the first energy at which ε₁ rises through zero with an ε₂ under 2, or under 5 if that zero is sharp. The strongest peak of energy loss can lie far higher. Over 8 eV ε₁ often grazes zero, so the plasmon can be many eV wide, and another zero could have counted. Its energy hasn't been tested against measurement."], "values": {"unscreened_plasma_energy_of_free_electrons_eV": 4.44, "least_unscreened_plasma_energy_over_polarisations_eV": 4.21, "polarisation_of_plasmon_and_onset": "along c", "lowest_plasmon_eV": 15.32, "interband_onset_eV": null, "reflectance_percent": {"450 nm": 50, "550 nm": 49, "633 nm": 51, "650 nm": 51}, "permittivity_at_633_nm": {"ε1": 7.1, "ε2": 21}, "interband_ε2": {"0.5 eV": 56, "0.75 eV": 41, "1 eV": 30, "1.25 eV": 24, "1.5 eV": 18, "2 eV": 21, "3 eV": 19, "5 eV": 15}, "colour_CIELAB": {"L*": 76, "a*": 1, "b*": 0, "C*": 1}, "sunlight_absorbed_by_an_opaque_piece_percent": 45, "daylight_through_a_10_nm_film_percent": 22, "width_of_hyperbolic_range_eV": 0.0, "absorption_of_a_small_sphere_in_water_um2_per_um3": {"400 to 700 nm": 11, "700 to 1350 nm": 5.8}, "mean_interband_ε2_from_800_to_2500_nm": 32}, "structure": {"cell": {"a": 7.604, "c": 2.921}, "sites": [["Ta", "4g", 0.1627, 0.6627, 0], ["Ir", "4h", 0.3672, 0.8672, 0.5], ["Au", "2b", 0, 0, 0.5]], "relaxed_in": "r²SCAN", "starting_structure": "a calculated one from the Alexandria database"}, "ground_state": {"method": "r²SCAN", "program": "dft", "energy_above_hull_meV_per_atom": 55, "magnetic_order": "none"}, "notes_on_the_results": {"notes": ["The free electrons' plasma energy is 4.44 eV (4.2 across c and 4.9 along c). The plasmon is given for light polarised along c, where the crystal conducts best. That polarisation's ε₁ first rises through zero at 1.14 eV, but with an ε₂ of 27 that is too damped to count as a plasmon. The lowest zero that is sharp, or has little loss, is the plasmon at 15.32 eV.", "For light polarised along c, the ε₂ of the transitions between bands is already over 1 at 0.3 eV, the lowest energy that is looked at, so no onset is given. A clear window, in which it stays under 1 just above the plasmon, is looked for only where the plasmon lies under 5 eV.", "At 633 nm, depending on the polarisation, it reflects 49% across c and 54% along c, a contrast of 5 points.", "The absorption of a small sphere of it in water has no strong, clear peak between 0.5 and 5 eV, but rises to 32 μm² per μm³ by 5 eV. The sphere's plasmon needs ε₁ near −3.5 and a small ε₂.", "From 4.13 eV to 4.56 eV, ε₁ is negative for one polarisation and positive for another, and that is the widest of several such stretches. But to count as hyperbolic it has to be larger in size than ε₂ in both, and no such range is 0.05 eV wide. Within that stretch it comes nearest at 4.36 eV, where ε is 3.7 + 16i across c and −2.6 + 14i along c."]}, "run_times": {"this_property": ["r²SCAN single point with independent-particle optics (10 atoms, 320 k-points, 160-point k-mesh for the optics, 174 bands, k·p interpolation between the k-points): 2.2 min on 4 vCPUs (Intel Xeon)."]}}